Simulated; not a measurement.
{"formula": "Y2W4Zn3C3", "space_group": "C2/c", "property": "plasma frequency and Fermi velocity", "method": {"name": "r²SCAN", "program": "The DFT code and BoltzTraP2 26.3.1", "known_error": "In our tests on 28 metals, its plasma frequencies missed the measured ones by 13% in the median and were mostly too high, most of all in the magnets Fe and FeSn, at 1.7 and 2.6 times the measured."}, "notes": ["BoltzTraP2 interpolated the bands from 3852 irreducible k-points. The sums over the Fermi surface are at 300 K, without spin–orbit coupling. The plasma frequency is Drude's, unscreened. All electrons are taken to have one mean free path λ, which isn't calculated. Correlations that make electrons heavier are left out."], "structure": {"cell": {"a": 9.479, "b": 5.466, "c": 13.966, "beta": 103.96}, "sites": [["Y", "8f", 0.0377, 0.0802, 0.8802], ["W", "8f", 0.1111, 0.4009, 0.0784], ["W", "8f", 0.2302, 0.4242, 0.4217], ["Zn", "4e", 0, 0.4239, 0.25], ["Zn", "8f", 0.2481, 0.1589, 0.2527], ["C", "4c", 0.25, 0.25, 0], ["C", "8f", 0.0866, 0.2602, 0.5]], "relaxed_in": "r²SCAN", "starting_structure": "a calculated one from the Open Quantum Materials Database"}, "values": {"plasma_frequency_eV": 2.35, "rms_fermi_velocity_1e5_m_per_s": 2.59, "resistivity_times_mean_free_path_1e-16_ohm_m2": 25.2, "lowest_plasma_frequency_eV": 1.89, "highest_plasma_frequency_eV": 2.61, "resistivity_times_mean_free_path_along_best_axis_1e-16_ohm_m2": 20.3, "resistivity_times_mean_free_path_along_worst_axis_1e-16_ohm_m2": 37.3}, "ground_state": {"method": "r²SCAN", "program": "dft", "energy_above_hull_meV_per_atom": 58, "magnetic_order": "none"}, "notes_on_the_results": {"notes": ["The plasma frequency is 2.61 eV at 8° from a, 2.48 along b and 1.89 at 8° from the normal to the ab plane, with a root mean square of 2.35. On their own k-mesh, these sums have 0.46 states per eV and atom at the Fermi level.", "The resistivity times λ is 20.3 × 10⁻¹⁶ Ω m² at 8° from a, 23.1 along b and 37.3 at 8° from the normal to the ab plane, with a harmonic mean of 25.2."]}, "run_times": {"this_property": ["r²SCAN single point with band energies, 13 runs (24 atoms, 147 k-points): from 19 s (bands at 70 k-points) to 2.1 min (bands at 963 k-points) on 16 vCPUs, summing to 15 min.", "BoltzTraP2, band interpolation and Boltzmann transport, 4 runs (24 atoms, 8 bands): from 4 s (70 irreducible k-points) to 8 s (1,214 irreducible k-points) on 4 vCPUs (AMD EPYC), summing to 22 s.", "BoltzTraP2, band interpolation and Boltzmann transport (24 atoms, 8 bands, 3,852 irreducible k-points): 35 s on 32 vCPUs (AMD EPYC).", "Together these used 4.4 vCPU-hours."]}}